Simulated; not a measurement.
{"formula": "ScPd2Sn0.75Al0.25", "space_group": "Fm-3m", "property": "random alloy", "of": {"alloy": "ScPd2Sn1-xAlx", "x": 0.25}, "method": {"name": "r²SCAN on a special quasirandom cell of 64 atoms, at 0 K and without the entropy of mixing", "program": "The DFT code, and icet 4.0 for the arrangement", "known_error": "We have no test on such alloys, and in our tests on eight alloys of two metals, the mixing energy missed the measured or fitted one by 17 meV per atom on average, and by 48 in Cu–Au."}, "notes": ["Neither end member was found to have moments, and the cell was calculated without spin.", "The cell holds only 4 Al atoms, so it is a rough stand-in for a random alloy.", "The distances are means over each shared site's 8 nearest atoms.", "The formation energy is relative to hcp Sc (ferromagnetic in r²SCAN, unlike the real metal; the moments lower that metal by about 40 meV per Sc atom), fcc Pd (ferromagnetic in r²SCAN, unlike the real metal; the moments lower that metal by about 10 meV per Pd atom), fcc Al and grey Sn.", "r²SCAN puts grey tin, the reference for Sn, about 0.1 eV per atom too far below white tin, the metal (against the real difference in Mehl et al., arXiv:2010.07168). So a metal's formation energy can be about 0.1 eV too high for each Sn atom, as our fit to measured intermetallics also finds, with a wide scatter. That changes its energy above the hull only where elemental Sn is a competing phase."], "structure": {"cell": {"a": 6.494}, "sites": [["Sc", "4a", 0, 0, 0], ["Pd", "8c", 0.25, 0.25, 0.25], [{"Sn": 0.75, "Al": 0.25}, "4b", 0.5, 0.5, 0.5]], "relaxed_in": "r²SCAN", "starting_structure": "one between the relaxed ScPd2Sn and ScPd2Al, both begun in the structure of ScPd2Sn, which is a measured one from the Crystallography Open Database"}, "values": {"mixing_energy_meV_per_atom": -4.0, "interaction_parameter_eV_per_shared_site": -0.085, "formation_energy_eV_per_atom": -0.911, "density_g_per_cm3": 8.58, "volume_Å3_per_atom": 17.12, "volume_above_vegards_law_percent": 0.2, "mean_nearest_neighbour_distances_Å": {"Pd–Sn": 2.85, "Pd–Al": 2.7}}, "ground_state": {"method": "r²SCAN", "program": "dft", "energy_above_hull_meV_per_atom": 0}, "notes_on_the_results": {"notes": ["By a learned potential, ScPd2Sn would distort in this structure and gain 7 meV per atom. Its energy and volume leave that out, while the alloy's cell was free to distort, so the mixing energy may be too low, and the departure from Vegard's law may be the distortion's.", "The mixing energy takes the end members on the cell's own k-points, and would be −3.7 meV per atom with them on their usual meshes. In our tests on small cells of metals, the k-points left errors of up to 4 meV per atom in the mixing energy.", "The structure is the supercell's average, in ScPd2Sn's symmetry, and the atoms lie up to 0.20 Å from its sites. A learned potential took the relaxation's first steps, and DFT finished it."]}, "run_times": {"this_property": ["r²SCAN single point, 6 runs: from 4 s (4 atoms, 5×5×5 k-mesh, spin-polarised) to 11 s (4 atoms, 8×8×8 k-mesh, spin-polarised, light settings) on 4 vCPUs, summing to 36 s.", "r²SCAN single point (8 atoms, 256 k-points, spin-polarised, light settings): 6 s on 16 vCPUs (Intel Xeon).", "r²SCAN relaxation, 2 runs (4 atoms): 6 s (8×8×8 k-mesh, 5 steps) and 9 s (15×15×15 k-mesh, 4 steps) on 4 vCPUs.", "r²SCAN single point with band energies (4 atoms, 9×9×9 k-mesh, bands at 108 k-points): 5 s on 4 vCPUs (AMD EPYC).", "r²SCAN single point with density of states (4 atoms, 2,000 k-points): 4 s on 4 vCPUs (AMD EPYC 9R45).", "r²SCAN+SOC single point with density of states (4 atoms, 2,000 k-points): 8 s on 16 vCPUs (AMD EPYC).", "The learned potential PET-MAD, first guess at the structure, which DFT may not use (4 atoms): 13 s on 4 vCPUs (AMD EPYC).", "r²SCAN single point, 7 runs: from 5 s (4 atoms, 8×8×8 k-mesh, light settings) to 11 s (8 atoms, 256 k-points, spin-polarised, light settings) on 4 vCPUs (AMD EPYC), summing to 52 s.", "r²SCAN single point, 3 runs: from 15 s (4 atoms, 1,536 k-points) to 3.4 min (64 atoms, 96 k-points) on 16 vCPUs (AMD EPYC), summing to 4.0 min.", "r²SCAN relaxation, 2 runs (4 atoms, 4 steps): 8 s (9×9×9 k-mesh) and 14 s (15×15×15 k-mesh) on 4 vCPUs (AMD EPYC).", "r²SCAN relaxation (64 atoms, 48 k-points, 5 steps): 5.3 min on 16 vCPUs (AMD EPYC).", "r²SCAN single point with band energies (4 atoms, 9×9×9 k-mesh, bands at 132 k-points): 8 s on 4 vCPUs (AMD EPYC).", "The learned potential PET-MAD, relaxations of the shaken end members, with the choice of their supercell (64 atoms): 1.8 min on 4 vCPUs (AMD EPYC).", "icet and the learned potential PET-MAD, search for a special quasirandom structure, and its relaxation to start DFT from (64 atoms): 46 s on 4 vCPUs (Intel Xeon).", "Together these used 2.9 vCPU-hours.", "Of these, the runs added for a random alloy's supercell (methods run: r²SCAN, a learned potential) used 2.8 vCPU-hours.", "A calculation may also rest on runs that weren't added for it.", "Its runs, timed or not, include those on its pure end members."]}}